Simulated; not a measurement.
{"formula": "NiTi4O4(PO4)4", "space_group": "P2_1/c", "property": "magnetic ground state among collinear orders", "method": {"name": "r²SCAN+U (U = 2.4 eV on Ni and 1.4 eV on Ti)", "program": "dft", "known_error": "On oxides and halides with a U in our tests, it told rightly whether a magnet has a net moment or is an antiferromagnet in 158 of 184, missed measured ordered moments by 0.3 μB on average, and gave an order to 10 of 11 that really have none. Its competing phases and elements may have used any of our builds. Put on one zero, their energies agreed within 0.13 meV per atom in nine of ten, but about one magnetic run in fifty ended in another state."}, "notes": ["The moments are spins alone, and a site's is that within a sphere whose radius is about 0.4 of its atom's shortest bond.", "A label such as O1 counts that element's sites, in the structure's order.", "In our tests on oxides, the gap in r²SCAN with a U missed measured ones by 0.5 eV on average, and was about as often too wide as too narrow."], "caution": "Some of these results are doubtful; see the notes after them.", "structure": {"cell": {"a": 7.474, "b": 7.312, "c": 14.719, "beta": 120.1}, "sites": [["Ni", "2a", 0, 0, 0], ["Ti", "4e", 0.2633, 0.2411, 0.3772], ["Ti", "4e", 0.2856, 0.7179, 0.1325], ["P", "4e", 0.0005, 0.128, 0.6274], ["P", "4e", 0.4908, 0.1166, 0.1209], ["O", "4e", 0.007, 0.1633, 0.8944], ["O", "4e", 0.086, 0.246, 0.7257], ["O", "4e", 0.0927, 0.7457, 0.4698], ["O", "4e", 0.1667, 0.4999, 0.88], ["O", "4e", 0.1747, 0.016, 0.6268], ["O", "4e", 0.3153, -0.0061, 0.116], ["O", "4e", 0.3405, 0.4981, 0.3781], ["O", "4e", 0.394, 0.2525, 0.5281], ["O", "4e", 0.4145, 0.7346, 0.2793], ["O", "4e", 0.505, 0.6632, 0.1228]], "relaxed_in": "r²SCAN+U (U = 2.4 eV on Ni and 1.4 eV on Ti)", "starting_structure": "a calculated one from the Alexandria database"}, "values": {"magnetic_order": "ferromagnetic", "kind_of_order_is_decided_in_this_method": false, "net_moment_μB_per_formula_unit": 4.0, "magnetisation_T": 0.13, "site_moments_μB": {"Ni": 1.77, "O1": 0.8, "O3": 0.06, "O6": 0.04, "O8": 0.03}, "list_of_orders": [{"order": "spins opposed in none of the Ni–Ni pairs at 7.31 Å, all at 7.47 Å and none at 8.22 Å", "energy_meV_per_magnetic_atom": -0.7}, {"order": "spins opposed in none of the Ni–Ni pairs at 7.31 Å, all at 7.47 Å and half at 8.22 Å", "energy_meV_per_magnetic_atom": -0.5}, {"order": "spins opposed in all of the Ni–Ni pairs at 7.31 Å, all at 7.47 Å and half at 8.22 Å", "energy_meV_per_magnetic_atom": -0.4}, {"order": "spins opposed in none of the Ni–Ni pairs at 7.31 Å, all at 7.47 Å and all at 8.22 Å", "energy_meV_per_magnetic_atom": -0.3}, {"order": "parallel spins", "energy_meV_per_magnetic_atom": 0}]}, "ground_state": {"method": "r²SCAN+U", "program": "dft", "energy_above_hull_meV_per_atom": 68}, "notes_on_the_results": {"notes": ["By their coarse meshes of k-points, the list's energies can be several meV off.", "The magnetic order is undecided, since the lowest states are too close to rank with confidence. One of them has opposed spins and no net moment, and the values are for another. The spins lie 7.3 Å or more apart and hardly couple, so they would be paramagnetic at all but the lowest temperatures.", "No state is clearly lower than this one, of those found from nine collinear starts. The list's distances and energies, per Ni, are from rougher runs with fewer k-points, on the structure relaxed from parallel spins. With the full k-points, and relaxed only where that promised a gain, the best other state lies 0.7 meV per Ni lower. That is so slight that parallel spins are shown by convention. In the rougher runs, an opposed order at −0.3 meV per Ni has a gap in r²SCAN+U that is 0.09 eV wider than parallel spins'. The list leaves out further states, from −0.1 up."]}}